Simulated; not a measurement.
{"formula": "In3SbS6", "space_group": "P2_1/m", "property": "Mössbauer parameters", "of": {"nucleus": "121Sb"}, "method": {"name": "r²SCAN+rVV10", "program": "dft", "known_error": "In our tests its isomer shifts missed 16 measured ones by 0.5 mm/s on average, and its quadrupole couplings missed 83 measured ones of various elements, three of them Sb's, by 10% in the median."}, "notes": ["The parameters are for atoms at rest. Velocities are for the γ ray of 37.13 keV. The coupling is eQVzz, for the ground level's tabulated quadrupole moment Q of −543 mb (Stone, IAEA, INDC(NDS)-0833, 2021).", "The isomer shift is against InSb, from the density at the nucleus by a straight line that is fitted to the measured shifts of 16 sites. In our tests that line put InSb itself at +0.47 mm/s, and not at zero. How well it ranks similar crystals hasn't been tested.", "Spin–orbit coupling is left out, which can move the gradients at and beside In and Sb. In our tests it moved some heavy elements' by next to nothing, and Bi's in Bi₂Se₃ by over half.", "The remaining notes are on the crystal's structure and ground state.", "The gap in r²SCAN+rVV10 is typically 20 to 30% too narrow, by our tests."], "caution": "The crystal's structure or ground state is in some doubt; see the notes after the results.", "structure": {"cell": {"a": 12.274, "b": 3.861, "c": 10.661, "beta": 114.55}, "sites": [["In", "2e", 0.0306, 0.25, 0.152], ["In", "2e", 0.3671, 0.25, 0.8963], ["In", "2e", 0.788, 0.25, 0.5088], ["Sb", "2e", 0.4086, 0.25, 0.3196], ["S", "2e", 0.0656, 0.25, 0.4003], ["S", "2e", 0.1086, 0.25, 0.9591], ["S", "2e", 0.4107, 0.25, 0.557], ["S", "2e", 0.5815, 0.25, 0.9187], ["S", "2e", 0.7469, 0.25, 0.2608], ["S", "2e", 0.7554, 0.25, 0.7298]], "relaxed_in": "r²SCAN+rVV10", "starting_structure": "a calculated one from the Alexandria database"}, "values": {"sites": {"Sb": {"isomer_shift_mm_per_s": -7.18, "quadrupole_coupling_mm_per_s": 6.72, "Vzz_1e21_V_per_m2": -15.3, "asymmetry": 0.04, "Vzz_axis": "towards a neighbouring S"}}}, "ground_state": {"method": "r²SCAN+rVV10", "program": "dft", "energy_above_hull_meV_per_atom": 32, "magnetic_order": "none"}, "notes_on_the_results": {"notes": ["By Löwdin's projections, Sb's valence shell holds 1.89 s and 2.29 p electrons, of which the p orbital along the axis of Vzz holds 0.83 electrons, and the two across it 0.73 each on average. These counts move charge from anions to cations, so they compare only between sites with like neighbours, and to about 0.03 electron. In our tests an imbalance of under 0.2 electron followed the gradient poorly. In a few test crystals an s electron was worth about −19 mm/s of shift, and a p electron +1.", "The remaining notes are on the crystal's structure and ground state.", "The crystal's relaxation moved far from the starting structure.", "The crystal's strongest bonds, judged by their lengths, formed layers before its relaxation, and now form a three-dimensional network."]}, "run_times": {"this_property": ["r²SCAN+rVV10 single point with electric field gradients (20 atoms, 84 k-points): 12 s on 16 vCPUs (AMD EPYC).", "r²SCAN+rVV10 single point (20 atoms, 84 k-points): 18 s on 16 vCPUs (AMD EPYC).", "Together these used 8.0 vCPU-minutes."]}}